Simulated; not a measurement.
{"step": "RuCl4* + Si* → RuCl3* + SiCl*", "face": "CsCl-type RuSi(110)", "about": "Part of a network of reactions for the thermal atomic layer deposition of RuSi on itself. The slab was cut from the crystal at rev-vdW-DF2's lattice (a = 2.931 Å), and is 6.3 Å thick, with its lowest 50% of atoms held and Ru and Si outermost. In rev-vdW-DF2 it had the lowest surface energy of 8 endings of 5 low-index faces that aren't polar, each in its smallest cell, at chemical potentials midway between those of the film's equilibria with its two neighbouring solids. In rev-vdW-DF2's tests of this slab with Cl, CO and an adatom, a finer k-mesh than the energies' moved an energy of adsorption by up to 0.03 eV (1.5%), a wider cell (where the site was the same) by 0.02 eV (1.1%), and more held layers by 0.04 eV (2.2%), where the percentages are of those energies' mean size. The film is taken to be this form of the crystal, though it may grow in another, or be amorphous.", "method": "Plane-wave PAW DFT in our DFT code. rev-vdW-DF2 made the structures and vibrations, from starts that learned potentials proposed, and r²SCAN+rVV10, optB88-vdW and RPBE are single points on those structures. optB88-vdW is close kin to rev-vdW-DF2, so their agreement shows little, and RPBE has no dispersion, so it binds large fragments too weakly. A star marks what is adsorbed. Each fragment is alone in its cell on a clean face, where a film that grows is crowded and rough. Energies are electronic, with no zero-point energy unless they say so. The slab is Ru32Si32, with its lowest 32 atoms held, in a cell of 0.97 nm² by 22.5 Å, with a dipole correction. Its k-mesh is 2×2 shifted for structures and 3×3 for energies, which are extrapolated from a Gaussian smearing of 0.2 eV. Each energy had a search for lower electronic states. rev-vdW-DF2's also tested for a magnet, and the other methods have spin only where it found one. Wavenumbers are with the slab held still, so by the reduced mass the stretch of a bond to one of its atoms is too low, by up to about half where that atom is much the lighter. Reactants and products are each at their lowest found, and apart, from runs that aren't among those timed here. For a metal complex that any cycle doses, a whole silane, H2, O2, O3 and N2O, that is only among the forms in which it lands from the gas. Atoms count as bonded within 1.22 times the sum of their covalent radii plus 0.1 Å, and hollows of different stacking aren't told apart.", "search": "The learned potential PET-MAD began 18 scans and 40 guesses with the bonds half made, and refined the lowest, which it also tried at 24 other places. Another learned potential climbed from 32 copies of the lowest tops. DFT tried 3 of the lowest paths, and a lower one may exist. Moves between sites and conformers are taken to be faster than the step. One calculator jumped between all these structures, which is the likely cause of any warning on its trajectory's energy.", "known_errors": ["Against 15 barriers of small molecules on Ru, Rh, Ir and NiAl, derived from measurements (three are those of functionals that match molecular beams, one of them RPBE), the mean absolute error was 0.41 eV (46% of the mean size) in rev-vdW-DF2, 0.50 (55%) in r²SCAN+rVV10, 0.35 (39%) in optB88-vdW and 0.16 (18%) in RPBE. On average rev-vdW-DF2 put the 7 from the gas 0.56 eV (77%) too low, the 5 splittings on the surface 0.29 eV (31%) too low and the 3 recombinations 0.28 eV (22%) too high. In rev-vdW-DF2, 29 differences between them of over 0.2 eV (0.87 on average) were 58% off, and 86% had the right sign. So rev-vdW-DF2 missed our pass mark (0.2 eV and 25%, with differences under 50% off and 85% right in sign). RPBE met it. Trends between faces are barely tested. No measured case had a halogen, a precursor or a large ligand, or was on Mo or a silicide.", "In all 26 whole reactions that were checked against tabulated enthalpies (of metal halides, carbonyls and RuO₄), all four methods put the way from the gaseous precursor to the film too far uphill, by a mean 1.6 to 1.9 eV a molecule (47% to 57% of the mean size). Their spread doesn't show this error, and how it's shared among the steps is unknown.", "A random 162 steps were searched again on PET-MAD alone, about three times as hard and from another seed. In rev-vdW-DF2 its top was over 0.1 eV lower (about 14% of a typical barrier) in 24, and that much higher in 11. Only 10 of the lower ones were converged saddles that lead to the products, and those were at most 0.5 eV lower.", "As a test of the program alone, VASP made r²SCAN+rVV10 single points on the same structures for 1099 steps of smaller fragments without spin. Its barriers differed from our DFT code's by a mean 0.004 eV (0.6% of their mean size), and by at most 0.03."], "outcome": "The top is a saddle that was converged on DFT's forces, with a negative curvature along its mode. DFT relaxations from its two sides gave the structures before and after it. Those could stop at 0.05 eV/Å, so either may be a shelf and no true minimum.", "top_above_the_reactants_eV": {"rev-vdW-DF2": 0.48, "r²SCAN+rVV10": 0.46, "optB88-vdW": 0.45, "RPBE": 0.43, "range": "0.05 eV, 11% of their mean size (0.03 eV without RPBE)"}, "reaction_energy_eV": {"rev-vdW-DF2": -0.69, "r²SCAN+rVV10": -0.79, "optB88-vdW": -0.7, "RPBE": -1.29, "range": "0.60 eV, 69% of their mean size (0.10 eV without RPBE)", "signs": "agree"}, "rates": {"about": "By transition-state theory, at kT/h over the highest in free energy of the top and the two sides, with no tunnelling, diffusion or count of equivalent paths. Where two fragments meet, a constant is per site, and is to be multiplied by both coverages. The adsorbate's atoms vibrate harmonically on a rigid slab, with imaginary modes and those under 50 cm⁻¹ raised to that, which understates the entropy of what is loosely bound.", "°C": [200, 300, 400], "forward": {"rev-vdW-DF2_zero_point_change_to_the_top_eV": -0.01, "rev-vdW-DF2_prefactor_over_the_top_at_300_°C_per_s": "3.1e+12", "log10_rate_constant_per_s": {"rev-vdW-DF2": [7.5, 8.3, 9.0], "r²SCAN+rVV10": [7.7, 8.5, 9.1], "optB88-vdW": [7.8, 8.7, 9.2], "RPBE": [8.0, 8.8, 9.4], "range": [0.5, 0.5, 0.4], "range_without_RPBE": [0.3, 0.4, 0.2]}}, "backward": {"rev-vdW-DF2_zero_point_change_to_the_top_eV": -0.03, "rev-vdW-DF2_prefactor_over_the_top_at_300_°C_per_s": "1.7e+12", "log10_rate_constant_per_s": {"rev-vdW-DF2": [0.0, 2.2, 3.7], "r²SCAN+rVV10": [-0.9, 1.5, 3.1], "optB88-vdW": [0.3, 2.4, 3.9], "RPBE": [-5.9, -2.7, -0.4], "range": [6.2, 5.1, 4.3], "range_without_RPBE": [1.2, 0.9, 0.8]}}}, "in_rev-vdW-DF2": {"apart": {"RuCl4*": "Ru to 2 Ru and 1 Si; Cl to 1 Ru (×4)", "Si*": "Si to 2 Ru and 2 Si", "RuCl3*": "Ru to 2 Ru and 2 Si; Cl to 1 Ru (×2)", "SiCl*": "Si to 2 Ru and 2 Si"}, "along_the_path": {"before": {"eV_against_the_top_on_the_structures_mesh": -0.24, "parting_Ru1–Cl3_Å": 2.38, "forming_Cl3–Si6_Å": 3.23, "bonded": "Ru to 2 Ru and 1 Si; Cl to 1 Ru (×4); Si to 2 Ru and 2 Si"}, "top": {"eV_against_the_top_on_the_structures_mesh": 0.0, "parting_Ru1–Cl3_Å": 2.41, "forming_Cl3–Si6_Å": 2.29, "bonded": "Ru to 1 Si; Cl to 1 Ru (×3); Si to 1 Ru and 1 Si"}, "after": {"eV_against_the_top_on_the_structures_mesh": -1.72, "parting_Ru1–Cl3_Å": 3.72, "forming_Cl3–Si6_Å": 2.07, "bonded": "Ru to 2 Ru and 2 Si; Cl to 1 Ru (×3); Si to 2 Ru and 1 Si"}}, "at_the_top": {"bonds_to_the_slab_Å": {"Ru1–Si(s)": [2.26], "Cl2–Ru(s)": [2.48], "Cl4–Ru(s)": [2.49], "Cl5–Ru(s)": [2.48], "Si6–Ru(s)": [2.33], "Si6–Si(s)": [2.39]}, "own_bonds_Å": {"Ru1–Cl2": 2.38, "Ru1–Cl3": 2.41, "Ru1–Cl4": 2.38, "Ru1–Cl5": 2.4, "Cl3–Si6": 2.29}, "bader_charge_e": -0.91, "bader_charges_e": {"Ru1": 0.32, "Cl2": -0.43, "Cl3": -0.58, "Cl4": -0.46, "Cl5": -0.45, "Si6": 0.68}, "work_function_eV": {"clean": 5.14, "with_it": 5.28}, "d_band_centre_of_the_bonded_atoms_when_clean_eV": -1.33, "largest_move_of_a_slab_atom_Å": 0.18, "wavenumbers_cm-1": "43i 32 45 60 111 144 160 174 193 194 201 211 219 231 253 274 282 336", "structure_Å": "Ru1 0.00 0.00 2.09; Cl2 0.27 -2.34 2.38; Cl3 -0.48 2.21 2.93; Cl4 2.36 0.07 2.42; Cl5 -2.36 -0.34 2.35; Si6 1.11 3.43 1.82; Si(s) -0.27 -0.21 -0.14; Ru(s) 0.58 -2.61 -0.07; Ru(s) 2.36 -0.25 -0.04; Ru(s) -2.81 -0.20 -0.08; Si(s) 1.55 2.08 -0.10; Ru(s) 0.53 4.68 -0.07"}}, "run_times": ["a search for a fragment's poses with the learned potential PET-MAD (69 atoms): 687 s on 16 vCPUs (AMD EPYC).", "a search for a step's saddles with the learned potential PET-MAD (70 atoms): 1,462 s on 16 vCPUs (AMD EPYC).", "rev-vdW-DF2 search for a saddle and its ends in our DFT code, with the learned potential PET-MAD choosing the steps, 2 runs (70 atoms): 674 to 1,864 s each on 16 vCPUs (AMD EPYC).", "rev-vdW-DF2 relaxation of a slab in our DFT code (64 atoms): 22 s on 16 vCPUs (AMD EPYC).", "rev-vdW-DF2 single point on a slab in our DFT code, with a search for lower electronic states, 3 runs (64 to 70 atoms): 13 to 211 s each on 16 vCPUs (AMD EPYC).", "r²SCAN+rVV10 single point on a slab in our DFT code, with a search for lower electronic states, 2 runs (64 to 70 atoms): 57 to 92 s each on 16 vCPUs (AMD EPYC).", "optB88-vdW single point on a slab in our DFT code, with a search for lower electronic states, 2 runs (64 to 70 atoms): 25 to 44 s each on 16 vCPUs (AMD EPYC).", "RPBE single point on a slab in our DFT code, with a search for lower electronic states, 2 runs (64 to 70 atoms): 15 to 31 s each on 16 vCPUs (AMD EPYC).", "searches for saddles and their ends with a learned potential, and not DFT (70 atoms): 9 s on one shared H100.", "rev-vdW-DF2 force constants of an adsorbate by finite differences in our DFT code (70 atoms): 553 s on 16 vCPUs (AMD EPYC)."]}